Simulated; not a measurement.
{"formula": "Ba2In2O5", "space_group": "C2/c", "property": "relaxed structure and formation energy", "method": {"name": "r²SCAN", "program": "dft", "known_error": "On oxides and halides in our tests, it missed measured formation enthalpies by 0.07 eV per atom and volumes by 1% on average. Its competing phases and elements may have used one too. Put on one zero, their energies agreed within 0.13 meV per atom in nine of ten, but about one magnetic run in fifty ended in another state."}, "notes": ["A learned potential took the relaxation's first steps, and DFT finished it. No distortion of lower symmetry was looked for, except any that an order of spins or orbitals brings, so the crystal may be unstable against one.", "The hull is built from a list of measured and predicted phases of these elements, in the same method. Most of those were relaxed by a learned potential and then loosely by DFT, which in a few left the potential's cell as it was.", "A label such as Ba1 counts that element's sites, in the structure's order.", "The formation energy is relative to bcc Ba, tetragonal In and O₂ molecules.", "The relaxed crystal is itself among the listed phases, one from the Materials Project.", "The gap of an oxide of Zn, Cd, In or tetravalent Sn in r²SCAN is often half the real one."], "structure": {"cell": {"a": 10.415, "b": 5.986, "c": 10.404, "beta": 113.13}, "sites": [["Ba", "4c", 0.25, 0.25, 0], ["Ba", "4e", 0, 0.2306, 0.25], ["In", "8f", 0.1385, 0.2297, 0.6383], ["O", "4a", 0, 0, 0], ["O", "4d", 0.25, 0.25, 0.5], ["O", "4e", 0, 0.7479, 0.25], ["O", "8f", 0.2011, 0.445, 0.2052]], "relaxed_in": "r²SCAN", "before_relaxation": {"source": "a calculated one from the Materials Project", "space_group": "C2/c", "cell": {"a": 10.609, "b": 6.029, "c": 10.59, "beta": 113.68}, "sites": [["Ba", "4c", 0.25, 0.25, 0], ["Ba", "4e", 0, 0.2336, 0.25], ["In", "8f", 0.1391, 0.2304, 0.639], ["O", "4a", 0, 0, 0], ["O", "4d", 0.25, 0.25, 0.5], ["O", "4e", 0, 0.7383, 0.25], ["O", "8f", 0.1996, 0.441, 0.2026]]}}, "values": {"formation_energy_eV_per_atom": -2.285, "energy_above_hull_meV_per_atom": 34, "cohesive_energy_eV_per_atom": 4.85, "band_gap_eV": 1.32, "gap_is_direct": true, "least_direct_gap_eV": 1.32, "density_g_per_cm3": 6.51, "volume_Å3_per_atom": 16.57, "magnetic_order": "none", "dimensions_of_bonding": 3, "is_polar": false, "nearest_neighbours_Å": {"In–O": 2.08, "Ba–O": 2.65}, "neighbours": {"Ba1 and Ba2": "8 O at 2.65 to 3.10 Å [2 more O at 3.42 to 3.43 Å]", "In": "5 O (1 at 2.08, 2 at 2.10 and 2 at 2.18 Å) [InO₅ square pyramid]", "O1, O2 and O3": "2 In at 2.10 to 2.18 Å (173 to 180° apart) and 4 Ba at 2.87 to 3.10 Å", "O4": "2 In at 2.08 and 2.10 Å (141° apart) and 2 Ba at 2.65 Å"}, "shortest_distances_of_other_pairs_Å": {"Ba–In": 3.48, "In–In": 3.94}, "lowest_mixture_of_other_formulas": [{"formula": "Ba3In2O6", "space_group": "I4/mmm", "share_of_atoms": 0.611, "formation_energy_eV_per_atom": -2.413, "structure_is_from": "the Materials Project"}, {"formula": "BaIn2O4", "space_group": "P2_1/m", "share_of_atoms": 0.389, "formation_energy_eV_per_atom": -2.17, "structure_is_from": "OQMD"}], "energy_above_that_mixture_meV_per_atom": 34}, "measured": ["Measured on Ba2In2O5 (Ima2): optical gap 2.94 eV (at an unstated temperature, by diffuse reflectance spectroscopy, on a polycrystal).", "Measured on Ba2In2O5 (Ima2): volume 16.97 Å³/atom (diffraction)."], "notes_on_the_results": {"notes": ["Through its 8 O, each Ba shares faces with 2 Ba, edges with 4 Ba and 8 In, and corners with 6 Ba. Through its 5 O, In shares edges with 8 Ba, and corners with 5 In (In–O–In 141 to 180°).", "Another structure of this formula, one from the Materials Project in space group Ima2, lies 33 meV per atom below the crystal. That structure has a formation energy of −2.317 eV per atom and 17.0 Å³ per atom, and is listed with 18 atoms in its primitive cell. On its own mesh of k-points, that structure's gap is 1.4 eV in r²SCAN. The Materials Project or the COD lists a sample in that space group.", "No moments survive from a start with parallel spins.", "The band gap is direct, at Γ."]}, "run_times": {"relaxation_and_ground_state": ["The learned potential PET-MAD, first guess at the structure, which DFT may not use (18 atoms): 12 s on 4 vCPUs (AMD EPYC).", "r²SCAN single point (18 atoms, 32 k-points, spin-polarised): 21 s on 4 vCPUs (Intel Xeon).", "r²SCAN single point (18 atoms, 147 k-points): 8 s on 16 vCPUs (AMD EPYC).", "r²SCAN relaxation (18 atoms, 32 k-points, 4 steps): 6 s on 16 vCPUs (AMD EPYC).", "r²SCAN single point with band energies (18 atoms, 32 k-points, bands at 77 k-points): 12 s on 16 vCPUs (AMD EPYC).", "r²SCAN single point with band energies (18 atoms, 32 k-points, bands at 5 k-points): 11 s on 4 vCPUs (Intel Xeon).", "Together these used 9.9 vCPU-minutes."]}}